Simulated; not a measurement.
{"formula": "La3CrWO6S3", "space_group": "P6_3/m", "property": "magnetic ground state among collinear orders", "method": {"name": "r²SCAN", "program": "dft", "known_error": "On insulators without a U in our tests, it told rightly whether a magnet has a net moment or is an antiferromagnet in 124 of 135, missed measured ordered moments by 0.4 μB on average, and gave an order to 9 of 22 that really have none. Its competing phases and elements may have used one too. Put on one zero, their energies agreed within 0.13 meV per atom in nine of ten, but about one magnetic run in fifty ended in another state."}, "notes": ["The moments are spins alone, and a site's is that within a sphere whose radius is about 0.4 of its atom's shortest bond.", "The values with spin–orbit coupling rest on a further run, with no atom moved and the spins started along c. All the others leave it out."], "caution": "Some of these results are doubtful; see the notes after them.", "structure": {"cell": {"a": 9.455, "c": 5.553}, "sites": [["La", "6h", 0.4081, 0.0889, 0.25], ["Cr", "2b", 0, 0, 0], ["W", "2c", "1/3", "2/3", 0.25], ["O", "12i", 0.1631, 0.5284, 0.0265], ["S", "6h", 0.0442, 0.8199, 0.25]], "relaxed_in": "r²SCAN", "starting_structure": "a calculated one from the Materials Project"}, "values": {"magnetic_order": "antiferromagnetic", "kind_of_order_is_decided_in_this_method": true, "net_moment_μB_per_formula_unit": 0.0, "site_moments_μB": {"Cr": [2.54, -2.54]}, "with_spin_orbit": {"sizes_of_spin_moments_μB": {"Cr": 2.54}}, "without_it_on_the_same_k_points": {"sizes_of_spin_moments_μB": {"Cr": 2.54}}, "list_of_orders": [{"order": "the ground state's order (spins opposed in all of the Cr–Cr pairs at 2.79 Å and none at 9.44 Å)", "energy_meV_per_magnetic_atom": -145}, {"order": "spins opposed in all of the Cr–Cr pairs at 2.79 Å and 2/3 at 9.44 Å", "energy_meV_per_magnetic_atom": -145}, {"order": "spins opposed in half of the Cr–Cr pairs at 2.79 Å and 2/3 at 9.44 Å", "energy_meV_per_magnetic_atom": -83}, {"order": "spins opposed in half of the Cr–Cr pairs at 2.79 Å and none at 9.44 Å", "energy_meV_per_magnetic_atom": -83}, {"order": "parallel spins", "energy_meV_per_magnetic_atom": 0}]}, "ground_state": {"method": "r²SCAN", "program": "dft", "energy_above_hull_meV_per_atom": 0}, "notes_on_the_results": {"notes": ["By their coarse meshes of k-points, the list's energies can be several meV off.", "Spins are opposed in all of the Cr–Cr pairs at 2.78 Å. The spins form alternating (001) layers, 2.8 Å apart.", "This is the lowest state found from seven collinear starts. The list's distances and energies, per Cr, are from rougher runs with fewer k-points, on the structure relaxed from parallel spins. With the two compared states relaxed and with the full k-points, this state lies 149 meV per Cr below parallel spins. The list leaves out further states, from +0.1 up.", "Without a U, the gap in r²SCAN of a compound with moments on an open d shell can be several times too narrow."]}}